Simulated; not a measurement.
{"property": "core-level binding energies and their shifts (XPS)", "surface": "β-Si₃N₄(0001) with 6.0 NH₂ and 6.0 NH per nm²", "species": "Sn(NMe2)4 (tetrakis(dimethylamido)tin), adsorbed whole. No atom of it is within bonding distance of the surface. It accepts 3 hydrogen bonds.", "structure_from": "r²SCAN+rVV10 in our DFT code relaxed it, after a search with a learned potential. It's the lowest structure found in which the adsorbate stays whole, and its reactions, which may lead lower, weren't searched for. In that functional it lies at -0.91 eV from the clean slab and the free adsorbate.", "series": ["Core levels after adsorption of the compounds M(NMe2)4 on β-Si₃N₄(0001) with 6.0 NH₂ and 6.0 NH per nm², changing the central atom M", "Core levels after adsorption of Sn(NMe2)4 on NHx-ended nitrides, changing the nitride", "Core levels after adsorption of Sn(NMe2)4 on the metals, nitrides and oxides that meet in selective deposition, changing the surface", "Core levels after adsorption of Sn(NMe2)4 on β-Si₃N₄(0001), changing how the surface is ended"], "slab": "The slab was cut from the bulk crystal, with five atomic planes. Its lowest layers are held at the bulk's places, and their cut bonds are capped with H. Its top was annealed with the learned potential PET-MAD-S 1.6, and r²SCAN+rVV10 then chose among several forms. Here its cell has 45 Si, 73 N, 69 H, Sn and 8 C in all, on 1.50 nm², which makes 0.67 of the added species per nm². The crystal's own narrow channels run straight through the slab, to its held back.", "definition": "A binding energy is the energy that takes one electron out of that atom's core shell, with the other electrons relaxed and the nuclei held, as in the main line of an X-ray photoelectron spectrum (XPS). It counts from the clean face's vacuum level, with the substrate's own lines held where they are on the clean face, as spectra are aligned in practice. A measured spectrum counts from the sample's Fermi level, and so lies several eV lower, so it's the distances between the lines here, the substrate's included, that compare with one. A shift is this line less the other, so that a positive one is a higher binding energy. Its initial-state part is the change in the depth of the shell's Kohn–Sham level without a hole, and its final-state part is the rest, which is negative where the hole is better screened. Satellites, multiplets and vibrations are left out.", "method": "Plane-wave PAW DFT in VASP 6.6.1, in r²SCAN, HSE06 and PBEsol, all on that one structure, with a cutoff of 450 eV, real-space projectors, Gaussian smearing of 0.05 eV, the Γ point, and the Coulomb kernel cut off across the vacuum. The PAW files are Si_GW, N_GW, H, Sn_d and C. Each energy is the difference of two self-consistent total energies, with and without the hole (ΔSCF). The hole is spherical and has no spin, and the rest of the core is frozen. The runs have no spin. The electron leaves the slab. Our own classical correction turns the thin slab, with a hole in every cell, into a thick solid with one hole. It treats the hole as a charge in a layered dielectric (after Komsa and Pasquarello, Phys. Rev. Lett. 110, 095505, 2013), whose permittivity is the slab's own answer to a field in r²SCAN. With a hole the bands' fillings are held, with few or no empty bands, so VASP's warnings of too few bands and of their order are expected. The energy is minimised until a step gains under 3 meV, or for at most 16 steps (twice, if those still gain over 30), in PBEsol from the ground state's orbitals, and then in each other functional from the last one's. That aims at the state which grows out of the ground state, though where the hole pulls an empty level down, electrons can drift into it. Charges are Bader's, from critic2, and count the hole's own. They're only a rough guide to a shift, since a hole makes its atom's basin swell, and the border between two atoms of one element moves easily. So a species' gain of Bader electrons overstates what the hole draws from the slab, most of all where its atom is bonded to the surface. A bond here is a distance within about 0.4 Å of the sum of two covalent radii.", "scale": "The calculation gives only differences, so each functional is made to match one measured line of each element, which no shift depends on: Sn 3d5/2 at 484.9 eV from the Fermi level in white tin (as given by the X-Ray Data Booklet), with HSE06 made to match r²SCAN on SnMe4 gas instead; N 1s at 405.52 eV in NH3 gas (as given by Jana and Herbert, 2023); C 1s at 290.84 eV in CH4 gas (as given by Wang and Chong, 2025); Si 2p3/2 at 107.1 eV in SiH4 gas (our estimate from the 107.3 eV that Ozaki et al., 2016 give for Si 2p, which we take for the doublet's centre). ", "known_errors": "Our lab check was on OH, water and small molecules on oxides, half of them on TiO₂. r²SCAN missed 14 measured shifts between two lines of one element in one sample by 0.30 eV on average, or 11% of their mean size (HSE06 by 0.31 eV and PBEsol by 0.29 eV), and by 1.1 at most, and had the right sign in 14 of the 14 of 0.2 eV or more. It missed 4 distances between lines of unlike elements by 0.34 eV on average, or 0.16% (HSE06 by 0.26 eV and PBEsol by 0.53 eV), and by 0.5 at most. That met our own marks. It had no case like this one, with such a species on this sort of substrate, so these values' errors may be larger. The scale of Sn is set in a metallic crystal, and carries over to other materials less well. On such scales r²SCAN's binding energies of gases were off from measurements by -0.1 to +0.1 eV for Sn, -1.2 to -0.3 eV for Ti, -1.1 to -0.3 eV for Cr, +0.3 to +0.4 eV for Fe and +0.2 to +0.9 eV for Co (at most 0.3%), and no other element was tested. A distance between such a line and another element's has that error too, and shifts between like compounds should be surer. On the molecules by which we chose the PAW files, r²SCAN's shifts differed on average from those of all-electron PySCF, whose whole core relaxes, by 0.03 eV for Sn (1%; 5 molecules; 0.17 eV in the final-state part alone), 0.04 eV for N (1%; 8 molecules; 0.02 eV in the final-state part alone), 0.05 eV for C (1%; 10 molecules; 0.03 eV in the final-state part alone) and 0.18 eV for Si (7%; 6 molecules; 0.11 eV in the final-state part alone). In tests on a few insulators and semiconductors, a line moved by 0.03 eV on average and 0.16 at most with the holes twice as far apart, at the same coverage (21 holes, in PBEsol); by 0.03 eV on average and 0.10 at most with a thicker slab (9 holes, in PBEsol); by 0.01 eV on average and 0.08 at most with a finer k-mesh (15 holes, in PBEsol); by 0.03 eV on average and 0.13 at most with a cutoff of 600 eV and exact projectors (9 holes, in r²SCAN). Between our thin slabs of one compound, the distance of the substrate's own lines from each other varies by up to about 0.4 eV (0.7 in SrTiO₃). No shift of a surface species from a free molecule was checked against measurements, and such a one also has the error of the face's vacuum level. The lines are for this coverage, and include the field of the species in the other cells. In three PBEsol tests outside metals, a quarter of the coverage moved a line by 0.14 to 0.37 eV, or 14 to 27% of the species' change to the vacuum level. A line also depends on its structure: bonds 0.02 Å shorter moved one molecule's Hf 4f by 0.22 eV.", "substrate": {"about": "Its own lines are of a hole on one atom near the clean slab's middle, which is only 4 Å under its outermost atoms, moved by their initial-state shifts to the mean of that element's atoms there.", "binding_energy_eV": {"Si 2p3/2": {"r²SCAN": 104.67, "HSE06": 104.68, "PBEsol": 104.55}, "N 1s": {"r²SCAN": 400.42, "HSE06": 400.44, "PBEsol": 400.55}}, "standard_deviation_of_those_atoms'_levels_in_r²SCAN_eV": {"Si": 0.05, "N": 0.1}, "electronic_permittivity_in_the_slab's_middle_in_r²SCAN": 4.1, "change_of_the_vacuum_level_from_the_clean_face's_in_r²SCAN_eV": -0.3}, "lines": [{"line": "Sn 3d5/2", "atom": "Sn1", "which_is": "Sn in Sn(NMe2)4 (which has no bond to the surface), bonded to 4 N", "atoms_like_it_with_itself": 1, "bond_lengths_ang": {"N": [2.02, 2.03, 2.04, 2.05]}, "height_over_the_clean_face's_outermost_heavy_atom_ang": 3.7, "binding_energy_eV": {"r²SCAN": 491.09, "HSE06": 491.19, "PBEsol": 490.91}, "shifts": [{"from": "free Sn(NMe2)4's Sn bonded to 4 N", "eV": {"r²SCAN": -0.39, "HSE06": -0.39, "PBEsol": -0.42}, "initial-state_part_in_r²SCAN_eV": 0.35, "final-state_part_in_r²SCAN_eV": -0.74}], "in_r²SCAN": {"bader_charge_without_and_with_the_hole_e": [2.09, 2.3], "species'_gain_of_bader_electrons_with_the_hole": 0.07, "correction_for_the_hole's_images_already_included_eV": 2.66}}, {"line": "N 1s", "atom": "N2", "which_is": "N in Sn(NMe2)4 (which has no bond to the surface), bonded to 2 C and Sn", "atoms_like_it_with_itself": 4, "bond_lengths_ang": {"C": [1.45, 1.45], "Sn": [2.02]}, "hydrogen_bonds": ["accepted from N, 2.18 Å from the H"], "height_over_the_clean_face's_outermost_heavy_atom_ang": 2.9, "binding_energy_eV": {"r²SCAN": 402.93, "HSE06": 402.97, "PBEsol": 403.08}, "shifts": [{"from": "the substrate's own line", "eV": {"r²SCAN": 2.51, "HSE06": 2.54, "PBEsol": 2.53}, "initial-state_part_in_r²SCAN_eV": 2.13, "final-state_part_in_r²SCAN_eV": 0.38}, {"from": "free Sn(NMe2)4's N bonded to 2 C and Sn", "eV": {"r²SCAN": -0.45, "HSE06": -0.47, "PBEsol": -0.46}, "initial-state_part_in_r²SCAN_eV": 0.29, "final-state_part_in_r²SCAN_eV": -0.74}], "in_r²SCAN": {"bader_charge_without_and_with_the_hole_e": [-1.3, -1.19], "species'_gain_of_bader_electrons_with_the_hole": 0.07, "range_of_the_like_atoms'_initial-state_shifts_from_this_one_eV": [-0.06, 0.08], "correction_for_the_hole's_images_already_included_eV": 2.62}}, {"line": "C 1s", "atom": "C3", "which_is": "C in Sn(NMe2)4 (which has no bond to the surface), bonded to 3 H and N", "atoms_like_it_with_itself": 8, "bond_lengths_ang": {"H": [1.09, 1.1, 1.1], "N": [1.45]}, "height_over_the_clean_face's_outermost_heavy_atom_ang": 3.5, "binding_energy_eV": {"r²SCAN": 290.47, "HSE06": 290.49, "PBEsol": 290.42}, "shifts": [{"from": "free Sn(NMe2)4's C bonded to 3 H and N", "eV": {"r²SCAN": -0.49, "HSE06": -0.49, "PBEsol": -0.53}, "initial-state_part_in_r²SCAN_eV": 0.26, "final-state_part_in_r²SCAN_eV": -0.75}], "in_r²SCAN": {"bader_charge_without_and_with_the_hole_e": [0.4, -0.74], "species'_gain_of_bader_electrons_with_the_hole": 0.05, "range_of_the_like_atoms'_initial-state_shifts_from_this_one_eV": [-0.22, 0.11], "correction_for_the_hole's_images_already_included_eV": 2.65}}], "agreement_of_the_functionals": {"shifts_whose_sign_they_agree_on": 4, "shifts_whose_sign_they_disagree_on": 0, "their_mean_span": "0.03 eV, or 3% of the shifts' mean size"}, "clean_face's_top_atoms'_binding_energies_in_r²SCAN_eV": ["N bonded to 2 H and Si, 0.0 Å deep: 402.16", "N bonded to H and 2 Si, 1.5 Å deep: 400.95", "N bonded to 3 Si, 1.2 Å deep: 400.59", "N bonded to 3 Si, 2.9 Å deep: 400.64"], "structure": {"about": "In Å, with z along the outward normal. The atoms with lines are numbered, and the rest of the species and the slab's nearest atoms follow.", "cell_ang": [[13.158, 0.0, 0.0], [-6.579, 11.395, 0.0], [0.0, 0.0, 26.0]], "atoms": ["Sn1 0.00 0.00 0.00", "N2 1.13 1.50 -0.75", "C3 2.44 1.73 -0.18", "C -0.34 -0.96 2.86", "N 0.20 0.11 2.04", "C -0.02 1.41 2.63", "H -1.43 -0.87 3.04", "H 0.15 -0.96 3.84", "H -0.16 -1.93 2.40", "H 0.36 2.20 1.98", "H 0.52 1.49 3.59", "H -1.08 1.63 2.84", "C 0.52 2.72 -1.23", "H -0.44 2.51 -1.71", "H 1.17 3.19 -1.98", "H 0.36 3.46 -0.42", "H 2.42 2.45 0.66", "H 2.88 0.80 0.20", "H 3.12 2.14 -0.94", "C -2.64 -0.89 -1.22", "N -1.87 0.25 -0.76", "C -2.71 1.26 -0.13", "H -3.40 -0.55 -1.94", "H -2.00 -1.60 -1.74", "H -3.17 -1.41 -0.41", "H -2.11 2.11 0.19", "H -3.27 0.88 0.74", "H -3.45 1.63 -0.86", "C 0.18 -3.01 -0.26", "N 0.69 -1.75 -0.77", "C 2.09 -1.84 -1.15", "H -0.87 -2.92 0.03", "H 0.75 -3.39 0.60", "H 0.25 -3.77 -1.05", "H 2.42 -0.90 -1.60", "H 2.21 -2.62 -1.91", "H 2.75 -2.08 -0.31", "H 0.00 -1.95 -2.79", "H -1.69 0.98 -2.79", "H 1.70 0.96 -2.79", "H -0.42 4.21 -3.55", "H -3.44 -2.47 -3.55", "H 3.86 -1.74 -3.55", "H 0.75 2.67 -4.47", "H -0.40 -3.40 -3.55", "H -2.68 -0.69 -4.47", "H 1.93 -1.98 -4.47", "H 3.14 1.35 -3.55", "H -2.75 2.04 -3.56", "N -2.07 1.31 -3.67", "N -0.10 -2.44 -3.67", "N 2.17 1.13 -3.67", "N -0.11 5.17 -3.66", "N -4.43 -2.68 -3.66", "N 4.53 -2.49 -3.65", "H -0.21 5.69 -2.79", "H 5.03 -2.66 -2.80", "H -4.82 -3.03 -2.79", "N -0.02 2.72 -5.14", "N -2.35 -1.38 -5.14", "N 2.37 -1.35 -5.14"]}, "run_times": ["the ground state of a slab in VASP, in PBEsol and then r²SCAN and then HSE06, with its answer to a field (196 atoms): 2,233 s on 16 vCPUs (Intel Xeon).", "a core hole of a slab in VASP, in PBEsol and then r²SCAN and then HSE06, 3 runs (196 atoms): 1,005 to 1,367 s each on 16 vCPUs (AMD EPYC, Intel Xeon)."]}